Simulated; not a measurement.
{"material": "amorphous SiO₂/largely crystalline HfO₂ with an oxide layer of W, at 10.9×10¹⁴ cations/cm²", "family": "thinner and thicker dipole layers between amorphous silica and largely crystalline hafnia", "design": {"dopant": "W", "codopant": null, "share": 50, "cations": 12}, "added_cations_1e14_per_cm2": {"W": 10.88}, "method": "Learned potentials made this structure. NEP89 quenched the two films, and PET-MAD relaxed them, and then, with every mass set to 25 u, melted the middle of the stack at 5000 K, held it at 3200 K for 4.5 ps, cooled it to 1400 K in 9 ps and then to 100 K, and relaxed it. r²SCAN at 500 eV (PAW, Γ point, dipole correction) then relaxed it for up to 12 steps, towards 0.12 eV/Å. Atoms tagged 0 stayed where the potentials put them, and those tagged 2 moved as one body. The undoped stacks' and crystalline oxides' values were calculated beforehand in the DFT code, with the same PAW files. A threshold shift is the vacuum step of a blank, which is the same stack with a layer of HfO₂, less this stack's. Each film's order is measured by the strongest Bragg peak of its outermost 12 cations, which is 1 in a perfect crystal. With only that many atoms, even a glass has a sizeable peak by chance. They are mostly atoms that are held during the melt, so either film can be less ordered nearer the layer. A cell counts only if a chain of bonds to oxygen joins the silica to the hafnia. By our own rule, a bond is within 1.25 times the sum of two covalent radii, or 3.1 Å for Ag, Cd, Hg, Tl, Pb, Bi and Po. This test wasn't applied to the blank's cells, or to those of the check against measurements. The blank's layer has as many cations as this one. What HSE06 adds to the blank is taken from a blank with eight.", "check_against_measurements": "At this dose the method failed its check. With La, Al and Y, mean shifts from the blank were 0.37 V off, where predicting no shift gives 0.29, though the three came out in the measured order. From the stack with no layer, which wasn't the check's zero, they were 0.20 V off. The measured values were interpolated or scaled from other doses, and the other elements and quantities are unchecked at this one. No measured shift was compared for W.", "limits": "There is no silicon channel, gate metal or fixed charge, and the layer was put at the interface by hand. The potentials have no explicit long-range electrostatics. PET-MAD's energies favour large dipoles more than r²SCAN's do, so it probably exaggerates differences between layers. The slab's free faces can set its gap. The melt's height is fixed by an assumed volume for each oxide, which the added thickness mostly repeats.", "zero_of_the_shifts": "The blank only adds HfO₂ to HfO₂, which should shift nothing, yet its vacuum step lies 0.41 ± 0.05 V from that of the stack with no layer, for an unknown cause. So the zero of these shifts is unsure by about that much, and those from the blank were mostly more negative than the measured ones. This layer's mean shift is negative from the blank and positive from the stack with no layer, so the calculation doesn't show which way it moves a threshold.", "threshold_shift_of_all_cells_V": {"mean": -0.392, "standard_error": 0.086, "cells": 108, "mean_from_the_stack_with_no_layer": 0.01}, "r2SCAN": {"vacuum_step_hafnia_less_silica_eV": -2.029, "slab_gap_eV": 2.761, "highest_filled_state_shares": {"O": 0.95, "Si": 0.0, "Hf": 0.04, "W": 0.01}, "lowest_empty_state_shares": {"O": 0.4, "Si": 0.0, "Hf": 0.02, "W": 0.58}, "threshold_shift_V": 0.559, "largest_force_left_eV_per_angstrom": 0.296, "dopants": {"W": {"effective_coordination_number": 4.41, "oxygen_bond_angstrom": 1.831, "share_of_its_oxygens_on_Si": 0.09, "share_of_its_oxygens_on_Hf": 0.45}}, "strongest_Bragg_peak_of_the_outermost": {"Hf": 1.0, "Si": 0.65}, "fewest_bonds_to_cut_to_part_the_films": 4, "Si_O_Si_bridges": 46, "oxygens_on_one_Si": 4, "O_O_bonds": 0}, "structure_from_the_learned_potentials": {"cell_angstrom": [10.5, 10.5, 33.0], "elements": "O O O O O Si Si O Si Si Si O Si Si O O O Si O Si Si O O Si Si Si O O O O O Si O O O O O O O O Si O O O Si O O O O O O O O Si O O O Si Si O Si Si Si O Si O Si O O O O O Hf O O O Hf O Hf O O O O O O O Hf O O O Hf Hf O O O O Hf O O O O O O Hf Hf O Hf O Hf O O Hf O O Hf Hf O O Hf O Hf O Hf O Hf O Hf O O Hf O Hf O O Hf O O O O O O O Hf Hf O O W O W W O O O W O W W O O O O O O O O O O O O O O W O O O O O O W O W O O O O O W W O W O O", "tags": "101011000000111100101101001100010011001110100001010111001011010010110110211222221212112212212221212111111112222111222112211211122212121221211211111111111111111111111111111111111111111111111111", "positions_angstrom": [[10.152, 7.56, 10.889], [6.463, 9.793, 5.352], [8.392, 6.318, 12.291], [7.145, 3.904, 5.733], [6.418, 4.682, 12.455], [9.378, 0.823, 9.151], [5.062, 9.721, 6.19], [4.737, 3.018, 6.276], [2.286, 0.317, 6.27], [1.471, 7.931, 7.539], [6.609, 5.971, 8.625], [3.157, 4.156, 8.006], [3.317, 6.296, 10.964], [9.765, 6.103, 11.49], [1.294, 8.229, 9.085], [4.36, 5.08, 11.065], [5.326, 6.929, 8.251], [5.747, 4.28, 6.468], [2.739, 6.545, 12.429], [3.699, 2.698, 7.466], [0.517, 8.82, 10.347], [5.004, 2.62, 11.269], [3.79, 0.089, 5.634], [5.001, 4.013, 12.089], [8.681, 3.822, 6.301], [6.807, 9.943, 8.619], [10.063, 10.091, 9.967], [6.495, 10.383, 16.093], [4.597, 8.189, 6.08], [6.177, 4.528, 8.019], [0.676, 4.201, 8.645], [3.852, 2.1, 10.232], [8.748, 3.639, 7.921], [8.982, 10.395, 5.413], [0.323, 5.703, 12.649], [6.049, 7.421, 12.037], [1.889, 9.407, 6.981], [8.011, 6.479, 7.905], [9.713, 2.258, 9.851], [7.738, 0.665, 9.158], [2.144, 4.328, 9.241], [4.516, 2.015, 8.685], [0.808, 9.328, 20.462], [9.978, 0.842, 7.629], [9.97, 1.032, 6.013], [5.452, 10.163, 7.729], [8.366, 7.775, 5.59], [2.578, 3.122, 10.219], [2.732, 6.909, 7.286], [1.68, 9.251, 11.375], [0.962, 0.732, 5.406], [1.274, 7.862, 14.105], [4.051, 7.58, 10.346], [1.517, 6.4, 13.475], [9.45, 2.54, 5.654], [2.49, 1.681, 7.143], [3.144, 0.806, 10.878], [7.912, 9.303, 5.931], [5.277, 8.424, 11.019], [6.3, 9.088, 9.926], [9.066, 6.73, 6.645], [6.907, 6.077, 11.778], [4.341, 6.862, 6.941], [4.889, 5.607, 6.036], [2.968, 10.078, 11.928], [9.337, 5.275, 5.963], [9.735, 3.768, 9.232], [0.437, 2.202, 18.044], [0.046, 7.358, 6.975], [2.168, 5.763, 9.967], [9.515, 4.893, 10.402], [7.828, 9.237, 7.565], [9.619, 9.371, 26.108], [6.81, 5.97, 23.792], [5.964, 2.411, 20.129], [0.232, 0.621, 25.828], [6.951, 7.621, 27.199], [5.799, 2.371, 27.638], [4.36, 2.369, 26.118], [2.991, 9.362, 27.581], [2.318, 6.434, 21.531], [0.547, 5.871, 27.644], [9.358, 2.505, 23.875], [5.8, 5.874, 27.638], [6.795, 0.65, 21.874], [0.991, 4.476, 22.898], [6.951, 4.122, 27.204], [2.99, 5.866, 27.592], [9.186, 4.563, 21.908], [0.233, 4.119, 25.832], [9.616, 2.371, 26.111], [7.936, 7.525, 23.53], [2.954, 0.619, 25.633], [5.48, 4.119, 25.822], [2.991, 2.362, 27.597], [10.431, 7.374, 18.495], [9.618, 5.871, 26.107], [5.339, 7.014, 19.609], [0.548, 2.368, 27.648], [3.167, 5.665, 18.999], [6.854, 2.409, 23.738], [3.674, 4.222, 16.192], [0.943, 7.27, 23.216], [0.076, 9.155, 22.418], [7.854, 4.296, 23.542], [2.841, 8.323, 19.339], [2.871, 5.926, 16.953], [5.481, 7.617, 25.813], [4.362, 5.867, 26.118], [2.957, 7.607, 25.632], [8.238, 2.375, 27.576], [2.966, 7.596, 23.408], [1.047, 3.059, 20.403], [9.417, 7.41, 21.948], [1.699, 7.616, 27.217], [1.698, 4.116, 27.224], [8.207, 4.121, 25.619], [1.721, 3.07, 13.022], [7.589, 3.906, 20.072], [8.207, 0.625, 25.619], [6.948, 0.622, 27.202], [1.682, 2.069, 23.022], [2.956, 0.658, 23.515], [8.238, 9.372, 27.569], [2.91, 3.973, 23.419], [6.879, 7.902, 21.628], [8.077, 0.688, 23.474], [2.955, 4.109, 25.64], [0.548, 9.369, 27.645], [4.364, 9.367, 26.11], [6.914, 9.377, 23.721], [1.7, 0.617, 27.22], [4.26, 0.656, 21.982], [0.235, 7.622, 25.823], [5.476, 2.449, 22.224], [5.8, 9.371, 27.631], [8.239, 5.875, 27.571], [9.37, 9.285, 24.005], [8.209, 7.619, 25.616], [4.206, 9.317, 23.958], [4.152, 2.369, 24.018], [5.478, 0.621, 25.816], [10.326, 2.549, 22.043], [5.54, 9.501, 22.258], [0.32, 5.504, 20.315], [6.795, 4.92, 15.58], [5.628, 4.495, 16.731], [8.985, 0.985, 15.995], [7.012, 7.701, 19.771], [10.148, 8.917, 19.16], [9.388, 5.874, 23.948], [5.486, 1.009, 13.923], [8.638, 8.742, 15.558], [0.217, 1.41, 16.389], [7.818, 6.152, 19.798], [0.119, 5.893, 22.09], [2.601, 3.478, 14.412], [2.371, 7.798, 16.464], [1.975, 5.364, 14.716], [4.483, 9.49, 11.906], [8.628, 8.939, 20.112], [1.828, 9.549, 23.165], [9.157, 4.181, 18.641], [6.898, 5.892, 10.17], [8.808, 2.473, 20.671], [9.786, 0.544, 22.227], [7.526, 0.686, 18.443], [3.872, 10.058, 15.914], [1.247, 0.081, 15.983], [4.006, 7.903, 14.344], [9.852, 10.077, 17.788], [8.055, 9.802, 16.736], [4.867, 6.169, 17.038], [6.668, 4.124, 21.836], [0.833, 2.781, 15.445], [3.711, 5.818, 23.946], [6.445, 4.232, 18.324], [4.224, 7.946, 21.798], [4.954, 1.02, 15.528], [3.299, 1.926, 15.087], [2.745, 8.846, 14.944], [4.81, 0.815, 18.161], [2.619, 10.176, 13.516], [4.164, 3.914, 13.489], [3.98, 3.74, 21.867], [1.24, 4.78, 17.674], [6.042, 0.736, 19.352], [3.476, 6.997, 20.178], [5.613, 2.566, 16.268], [0.365, 3.932, 18.962], [7.423, 8.481, 18.01], [5.809, 9.542, 20.061]]}, "structure_after_r2SCAN": {"cell_angstrom": [10.5, 10.5, 33.0], "elements": "O O O O O Si Si O Si Si Si O Si Si O O O Si O Si Si O O Si Si Si O O O O O Si O O O O O O O O Si O O O Si O O O O O O O O Si O O O Si Si O Si Si Si O Si O Si O O O O O Hf O O O Hf O Hf O O O O O O O Hf O O O Hf Hf O O O O Hf O O O O O O Hf Hf O Hf O Hf O O Hf O O Hf Hf O O Hf O Hf O Hf O Hf O Hf O O Hf O Hf O O Hf O O O O O O O Hf Hf O O W O W W O O O W O W W O O O O O O O O O O O O O O W O O O O O O W O W O O O O O W W O W O O", "tags": "101011000000111100101101001100010011001110100001010111001011010010110110211222221212112212212221212111111112222111222112211211122212121221211211111111111111111111111111111111111111111111111111", "positions_angstrom": [[10.086, 7.623, 10.858], [6.463, 9.793, 5.352], [8.385, 6.327, 12.303], [7.145, 3.904, 5.733], [6.406, 4.689, 12.436], [9.372, 0.848, 9.144], [5.062, 9.721, 6.19], [4.737, 3.018, 6.276], [2.286, 0.317, 6.27], [1.471, 7.931, 7.539], [6.609, 5.971, 8.625], [3.157, 4.156, 8.006], [3.323, 6.335, 10.919], [9.749, 6.16, 11.468], [1.291, 8.228, 9.088], [4.38, 5.128, 11.001], [5.326, 6.929, 8.251], [5.747, 4.28, 6.468], [2.79, 6.598, 12.404], [3.699, 2.698, 7.466], [0.507, 8.848, 10.329], [4.971, 2.651, 11.276], [3.79, 0.089, 5.634], [4.975, 4.064, 12.054], [8.681, 3.822, 6.301], [6.807, 9.943, 8.619], [10.08, 10.13, 9.957], [6.519, 10.709, 15.998], [4.597, 8.189, 6.08], [6.177, 4.528, 8.019], [0.676, 4.201, 8.645], [3.845, 2.12, 10.217], [8.748, 3.639, 7.921], [8.982, 10.395, 5.413], [0.338, 5.859, 12.632], [6.034, 7.426, 12.01], [1.889, 9.407, 6.981], [8.011, 6.479, 7.905], [9.701, 2.281, 9.854], [7.736, 0.67, 9.155], [2.142, 4.34, 9.234], [4.516, 2.015, 8.685], [0.797, 10.132, 20.552], [9.978, 0.842, 7.629], [9.97, 1.032, 6.013], [5.452, 10.163, 7.729], [8.366, 7.775, 5.59], [2.58, 3.153, 10.234], [2.732, 6.909, 7.286], [1.682, 9.248, 11.371], [0.962, 0.732, 5.406], [1.386, 8.031, 14.046], [4.039, 7.63, 10.308], [1.545, 6.556, 13.426], [9.45, 2.54, 5.654], [2.49, 1.681, 7.143], [3.13, 0.815, 10.828], [7.912, 9.303, 5.931], [5.275, 8.443, 10.997], [6.319, 9.087, 9.925], [9.066, 6.73, 6.645], [6.907, 6.087, 11.769], [4.341, 6.862, 6.941], [4.889, 5.607, 6.036], [2.97, 10.102, 11.882], [9.337, 5.275, 5.963], [9.73, 3.786, 9.231], [0.301, 2.617, 18.203], [0.046, 7.358, 6.975], [2.159, 5.78, 9.957], [9.531, 4.926, 10.402], [7.828, 9.237, 7.565], [9.766, 10.071, 26.213], [6.96, 6.603, 23.782], [6.093, 2.913, 20.111], [0.379, 1.322, 25.934], [7.097, 8.321, 27.304], [5.946, 3.071, 27.743], [4.506, 3.069, 26.224], [3.138, 10.063, 27.686], [2.213, 7.442, 21.493], [0.694, 6.572, 27.749], [9.528, 3.141, 24.013], [5.946, 6.575, 27.743], [6.979, 1.319, 22.062], [1.358, 5.339, 23.037], [7.098, 4.822, 27.309], [3.137, 6.566, 27.697], [9.513, 5.084, 22.22], [0.379, 4.82, 25.937], [9.763, 3.072, 26.216], [8.07, 8.177, 23.615], [3.101, 1.32, 25.738], [5.626, 4.819, 25.928], [3.138, 3.062, 27.702], [10.538, 7.988, 18.754], [9.765, 6.572, 26.212], [5.325, 7.814, 19.604], [0.694, 3.069, 27.753], [3.095, 6.581, 19.026], [7.004, 3.117, 23.856], [3.707, 4.483, 16.165], [1.061, 8.001, 23.404], [0.232, 9.818, 22.525], [8.027, 4.931, 23.637], [2.884, 9.286, 19.336], [2.878, 6.169, 17.013], [5.628, 8.318, 25.918], [4.509, 6.568, 26.223], [3.104, 8.307, 25.738], [8.385, 3.075, 27.681], [3.068, 8.332, 23.479], [1.294, 3.598, 20.579], [9.576, 8.082, 22.0], [1.846, 8.317, 27.323], [1.844, 4.816, 27.329], [8.354, 4.821, 25.724], [1.619, 3.223, 13.084], [7.714, 4.514, 19.846], [8.354, 1.326, 25.724], [7.095, 1.322, 27.307], [1.866, 2.817, 23.185], [3.143, 1.368, 23.62], [8.385, 10.072, 27.674], [3.186, 4.698, 23.533], [6.937, 8.534, 21.68], [8.248, 1.351, 23.606], [3.102, 4.809, 25.745], [0.695, 10.069, 27.75], [4.511, 10.068, 26.215], [7.052, 9.996, 23.816], [1.846, 1.317, 27.325], [4.421, 1.355, 22.074], [0.382, 8.322, 25.929], [5.696, 3.1, 22.279], [5.946, 10.071, 27.737], [8.386, 6.575, 27.676], [9.519, 10.018, 24.092], [8.356, 8.319, 25.722], [4.355, 10.025, 24.048], [4.357, 3.047, 24.115], [5.624, 1.321, 25.922], [10.585, 3.181, 22.18], [5.691, 10.191, 22.339], [0.409, 5.99, 20.475], [6.681, 5.352, 15.366], [5.65, 4.78, 16.577], [9.047, 1.323, 15.903], [7.038, 8.311, 19.825], [10.167, 9.558, 19.286], [9.53, 6.6, 24.066], [5.406, 1.243, 13.824], [8.678, 9.067, 15.602], [0.219, 1.803, 16.543], [7.73, 6.698, 19.854], [0.268, 6.551, 22.202], [2.55, 3.695, 14.417], [2.426, 8.015, 16.434], [1.968, 5.557, 14.699], [4.49, 9.519, 11.884], [8.606, 9.58, 20.165], [1.987, 10.298, 23.198], [9.268, 5.02, 18.587], [6.923, 5.888, 10.166], [9.303, 3.366, 20.397], [9.895, 1.262, 22.285], [7.507, 1.274, 18.259], [3.943, 10.24, 15.832], [1.355, 0.559, 16.268], [4.144, 7.986, 14.329], [9.827, 10.568, 17.802], [8.099, 10.233, 16.67], [4.88, 6.381, 17.135], [7.049, 4.606, 21.762], [0.883, 3.153, 15.591], [3.881, 6.57, 24.015], [6.616, 4.48, 18.107], [4.275, 8.718, 21.82], [4.932, 1.298, 15.44], [3.257, 2.141, 15.134], [2.892, 8.961, 14.884], [4.748, 1.362, 17.975], [2.666, 10.289, 13.479], [4.097, 4.045, 13.44], [4.27, 4.478, 21.975], [1.426, 5.01, 17.952], [6.012, 1.349, 19.156], [3.436, 7.918, 20.164], [5.687, 2.882, 16.04], [0.324, 4.307, 19.175], [7.464, 9.008, 18.062], [5.904, 10.29, 20.1]]}, "notes_on_the_results": {"note": "This is one small cell. Its step scatters from cell to cell by 0.6 to 1.2 V, depending on the layer, so only the mean of many is a prediction. A state's shares are as the DFT code divides it among the atoms, and another division would give other shares. In 25 of the 108 cells in the mean, cutting 3 bonds or fewer would part the two films. The other 83 have a mean shift of −0.36 ± 0.10 V."}, "run_times": ["melt and quench of 2 cells with the learned potential PET-MAD, 64 runs (192 atoms): 2,823 to 6,207 s each on 4 vCPUs (AMD EPYC, Intel Xeon).", "r²SCAN relaxation, 128 runs (192 atoms): 179 to 1,510 s each on 16 vCPUs (AMD EPYC, Intel Xeon).", "HSE06 single point, 4 runs (192 atoms): 663 to 1,367 s each on 16 vCPUs (AMD EPYC, Intel Xeon)."]}